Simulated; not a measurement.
{"formula": "CsPdPS4", "space_group": "I4/mcm", "property": "effective masses", "method": {"name": "r²SCAN+rVV10 without spin–orbit coupling or phonons, as the bare bands' conductivity masses, averaged over each edge's carriers at 300 K", "program": "The DFT code and BoltzTraP2 26.3.1", "known_error": "We have no test on bands as narrow as its holes', whose masses depend strongly on the functional, and whose real carriers often hop as small polarons, while in our tests the electrons' masses of 12 semiconductors were 8% off HSE06's."}, "notes": ["A carrier's mass is the harmonic mean over directions.", "The distance to the next band is the least at one k-point, among the states within 0.1 eV of the edge.", "Coordinates of k are in the reciprocal axes of the conventional cell.", "The remaining notes are on the crystal's structure and ground state.", "The gap in r²SCAN+rVV10 is typically 20 to 30% too narrow, by our tests."], "caution": "Some of these results are doubtful; see the notes after them.", "structure": {"cell": {"a": 8.481, "c": 12.308}, "sites": [["Cs", "4a", 0, 0, 0.25], ["Pd", "4d", 0, 0.5, 0], ["P", "4b", 0, 0.5, 0.25], ["S", "16l", 0.1297, 0.6297, 0.1415]], "relaxed_in": "r²SCAN+rVV10", "starting_structure": "a calculated one, made by putting other elements into a structure from the Materials Project or the Crystallography Open Database and relaxing it with the learned potential PET-OMat"}, "values": {"electron_mass_mₑ": 0.84, "electron_masses_by_direction_mₑ": {"in the ab plane": 1.0, "along c": 0.63}, "electron_density_of_states_mass_mₑ": 1.5, "effective_density_of_conduction_states_at_300_K_per_cm3": 4.8e+19, "conduction_bottom_at": "zone-boundary point k = (0.5, 0.5, 0)", "distance_to_the_next_conduction_band_eV": 0.43, "hole_mass_mₑ": 3.0, "hole_masses_by_direction_mₑ": {"in the ab plane": 15, "along c": 1.2}, "hole_density_of_states_mass_mₑ": 6.0, "effective_density_of_valence_states_at_300_K_per_cm3": 3.7e+20, "valence_top_at": "Γ", "distance_to_the_next_valence_band_eV": 0.2}, "ground_state": {"method": "r²SCAN+rVV10", "program": "dft", "energy_above_hull_meV_per_atom": 5, "magnetic_order": "none"}, "notes_on_the_results": {"notes": ["HSE06 puts the valence top at zone-boundary point k = (0, 0, 1), so the holes' masses may differ from these."]}, "run_times": {"this_property": ["r²SCAN+rVV10 single point with band energies (14 atoms, 3×3×3 k-mesh, bands at 18 k-points): 17 s on 4 vCPUs (Intel Xeon).", "r²SCAN+rVV10 single point with band energies, 5 runs (14 atoms, 3×3×3 k-mesh): from 11 s (bands at 105 k-points) to 41 s (bands at 320 k-points) on 16 vCPUs (Intel Xeon), summing to 2.3 min.", "BoltzTraP2, band interpolation and Boltzmann transport (14 atoms, 6 bands, 456 irreducible k-points): 8 s on 4 vCPUs (AMD EPYC).", "Together these used 38 vCPU-minutes."]}}